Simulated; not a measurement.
{"formula": "Na2Be2F7", "space_group": "C2/m", "property": "Bader charges", "method": {"name": "r²SCAN, with Bader's analysis of the density", "program": "our DFT code", "known_error": "In our tests on over 100 crystals, our DFT code's and VASP's mean charges of an element differed by 0.01 e in the median, and by about 0.3 e at most, in perchlorates, where our DFT code's match a calculation with all the electrons."}, "notes": ["Sites are numbered by element in the order of the structure's list, and are given only where an element's atoms differ by 0.05 e or more.", "A Bader charge is not an oxidation state: in a salt it's usually smaller, and in an alloy it also counts how the atoms share the space.", "Our own script averages the atoms' charges, and gives any maximum of the density on a bond between two like atoms of a non-metal or metalloid to those atoms.", "The remaining notes are on the crystal's structure and ground state.", "Where the moments lie on non-metals, the gap in r²SCAN can be far narrower than a hybrid functional's.", "r²SCAN can choose the wrong magnetic order, or give one to a crystal that really has none."], "caution": "The crystal's structure or ground state is in some doubt; see the notes after the results.", "structure": {"cell": {"a": 6.542, "b": 9.635, "c": 4.531, "beta": 98.3}, "sites": [["Na", "4g", 0, 0.2995, 0], ["Be", "4i", 0.1972, 0, 0.3448], ["F", "2c", 0, 0, 0.5], ["F", "4i", 0.3911, 0, 0.6319], ["F", "8j", 0.2186, 0.1328, 0.1797]], "relaxed_in": "r²SCAN", "starting_structure": "a calculated one from the Alexandria database"}, "values": {"mean_charges_e": {"Na": 0.92, "Be": 1.78, "F": -0.77}, "charges_of_unlike_sites_e": {"F1": -0.89, "F2": -0.48, "F3": -0.89}, "mean_basin_volumes_Å3": {"Na": 8.7, "Be": 1.3, "F": 16.6}}, "ground_state": {"method": "r²SCAN", "program": "our DFT code", "energy_above_hull_meV_per_atom": 63, "magnetic_order": "ferromagnetic", "kind_of_order_is_decided_in_this_method": false}, "notes_on_the_results": {"notes": ["The basins leave out 4% of the cell, where the density is under 0.001 electrons per bohr³.", "The remaining notes are on the crystal's structure and ground state.", "The crystal's relaxation moved far from the starting structure.", "The magnetic order is undecided, since the lowest states are too close to rank with confidence.", "The gap depends on the order: in r²SCAN and on the same k-points, another state, with opposed spins and no net moment, has a gap that is 0.11 eV wider."]}, "run_times": {"this_property": ["Our DFT code, r²SCAN single point with Bader charges (11 atoms, 288 k-points, spin-polarised): 13 s on 16 vCPUs (Intel Xeon)."]}}